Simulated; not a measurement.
{"formula": "P3N5", "space_group": "C2/c", "property": "point defect", "of": {"defect": "interstitial Cu"}, "method": {"name": "HSE06 supercell at one k-point, with the atoms held where r²SCAN left them after a search in PBEsol, and corrected for its size", "program": "VASP 6.6.1, with our DFT code for the band gap and the permittivities, and pydefect 0.10.1 for the correction", "known_error": "This sort of defect wasn't checked systematically, but donors' levels deeper than 0.1 eV were 0.3 eV from measured ones on average, and anion vacancies' 0.5 eV."}, "notes": ["Charges from +3 to −1 were calculated, in a supercell of 80 atoms whose images lie 9.7 Å apart. There, at one mean-value k-point, away from Γ, VASP relaxed 16 defect structures with PBEsol, and then, with r²SCAN, the best at each charge that the defect held. A relaxation stops, often at its first step in the second functional, once it is predicted to gain under 4 meV more in the first or 8 meV in the second, and that gain is counted. One that runs out of steps may have up to 50 meV left. The size correction (after Kumagai and Oba) uses a static permittivity of 7.7 to 8.7 by axis.", "Each charge's spin was chosen in PBEsol, at a k-point that splits degenerate levels, so a higher one may be the true one. Only its likeliest places were calculated, so a lower one may have been missed. Only the nearest neighbours are listed, so longer bonds may be left out.", "The remaining notes are on the crystal's structure and ground state.", "A measured crystal that otherwise matches it is reported with a distortion to a lower symmetry, which the calculated one lacks.", "The gap in r²SCAN is typically 20 to 30% too narrow, by our tests."], "caution": "Some of these results are doubtful; see the notes after them.", "values": {"host_band_gap_eV": 5.06, "stable_charges": [2, 1, -1], "transition_levels": [{"charges": "+2/+1", "above_valence_band_eV": 0.04, "below_conduction_band_eV": 5.02}, {"charges": "+1/-1", "above_valence_band_eV": 3.01, "below_conduction_band_eV": 2.05}]}, "structure": {"cell": {"a": 8.132, "b": 5.862, "c": 9.183, "beta": 115.73}, "sites": [["P", "4e", 0, 0.4825, 0.25], ["P", "8f", 0.134, 0.2041, 0.0551], ["N", "4a", 0, 0, 0], ["N", "8f", 0.1315, 0.3612, 0.1914], ["N", "8f", 0.1448, 0.3554, 0.9001]], "relaxed_in": "r²SCAN", "starting_structure": "a measured one from the Crystallography Open Database"}, "ground_state": {"method": "r²SCAN", "program": "our DFT code", "energy_above_hull_meV_per_atom": 0, "magnetic_order": "none"}, "notes_on_the_results": {"notes": ["VASP then ran HSE06 on four of the defect's structures and on the perfect cell, with the atoms held. Those are the states that were stable in r²SCAN or might become so, and the hybrid hasn't tested any other charge. The valence-band top is the perfect cell's highest level, moved by r²SCAN's step from its k-point to the true top, and the gap of 5.1 eV is HSE06's by our DFT code.", "As the Fermi level rises through the gap, the defect's charge goes from +2 to +1, then −1. (+2/+1) lies 0.04 eV above the valence-band top and 5.02 eV below the conduction-band bottom. (+1/−1) lies 3.01 eV above the valence-band top and 2.05 eV below the conduction-band bottom. It takes more than one electron at once (negative U), and there the charge 0 lies 1.04 eV higher.", "Counting from the valence-band top, the study from r²SCAN's energies, in the same gap, has (+2/+1) at 0.23 eV; (+1/−1) at 2.87 eV.", "At a charge of +1, it has 3 N at 1.97 to 2.02 Å. At a charge of +2, with one unpaired electron and 65% of the atoms' spin on one Cu, it has 4 N at 1.97 to 2.37 Å. At a charge of −1, it has 3 N at 2.06 to 2.31 Å and 1 P at 2.20 Å, and one P atom has moved 0.9 Å towards it.", "Where Cu has a partly filled d or f shell, its levels are less sure, since its structures and spins are r²SCAN's, and a hybrid too can misplace such a shell. That near the valence-band top, and at so high a charge, (+2/+1) may not lie in the gap at all, given the error of the correction for the cell's size.", "HSE06 often makes so wide a gap too narrow, by a few tenths of an eV or, in the widest, by over 2 eV, so levels may lie further from one edge or both than is given, and one just inside the true gap may be missed.", "The remaining notes are on the crystal's structure and ground state.", "The crystal's relaxation began in space group Cc with 16 atoms in the primitive cell, and ended within 0.03 Å of the higher symmetry of space group C2/c."]}, "run_times": {"this_property": ["Our DFT code, r²SCAN single point (16 atoms, 50 k-points): 17 s on 4 vCPUs (Intel Xeon).", "Our DFT code, r²SCAN single point (16 atoms, 192 k-points): 9 s on 16 vCPUs (AMD EPYC).", "Our DFT code, HSE06 single point with band energies (16 atoms, 30 k-points, bands at 2 k-points): 54 s on 16 vCPUs (AMD EPYC).", "Our DFT code, r²SCAN single point with band energies (16 atoms, 120 k-points, bands at 4 k-points): 15 s on 4 vCPUs (AMD EPYC).", "Our DFT code, r²SCAN DFPT Γ-point phonons, permittivity and Born charges with their ground state (16 atoms, 50 k-points, further k-points of its own for the field's response): 37 s on 16 vCPUs (AMD EPYC).", "pydefect, finite-size charge corrections, 21 runs: 2 to 3 s each on 4 vCPUs (AMD EPYC), summing to 58 s.", "Its runs, timed or not, include those on the perfect crystal, and the semilocal search for the defect's structures."]}}